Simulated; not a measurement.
{"formula": "BiAsO4", "space_group": "I4_1/a", "property": "surface energy and band edges", "of": {"face": "(0 0 1)", "termination": "2 O, with BiAs at 0.90 Å beneath it as cut"}, "method": {"name": "r²SCAN on a slab, with HSE06 for the band edges that are marked so", "program": "dft", "known_error": "In our tests on ten faces, ionisation energies were on average 0.4 eV off in HSE06 and 0.8 in r²SCAN, and up to 1.1 and 1.7 too low (MgO), and seven faces' affinities 0.3 and 0.4 eV off on average, and up to 0.9 and 1.2; the surface energy is untested."}, "notes": ["The band edges are the crystal's own, and leave out the face's states in the gap.", "The cut breaks 15.4 Bi–O (2.51 Å) bonds per nm², for the two new faces together.", "The slab is bare and stoichiometric. A learned potential (PET-OMat) chose its cut and starting positions, from which r²SCAN relaxed it, with its middle held. A reconstruction may have been missed.", "The remaining notes are on the crystal's structure and ground state.", "With spin–orbit coupling a gap in r²SCAN is usually too narrow, so it needn't be nearer the real one than the gap without."], "structure": {"origin_choice": 2, "cell": {"a": 5.096, "c": 11.702}, "sites": [["Bi", "4a", 0, 0.25, 0.125], ["As", "4b", 0, 0.25, 0.625], ["O", "16f", 0.14, 0.0044, 0.7023]], "relaxed_in": "r²SCAN", "starting_structure": "a calculated one from the Materials Project", "slab": {"atoms": 36, "thickness_A": 17.6, "surface_cell": {"a": 5.1, "b": 5.1, "gamma": 90.0}}}, "values": {"surface_energy_J_per_m2": 0.61, "ionisation_energy_eV": 7.78, "electron_affinity_eV": 4.23, "ionisation_energy_hse06_eV": 8.36, "electron_affinity_hse06_eV": 3.98, "gap_at_face_eV": 3.29, "filled_surface_states_above_valence_top_eV": 0.26, "tensile_surface_stress_averaged_over_directions_N_per_m": 1.5, "outer_atoms_move_out_from_slab_middle_A": {"O": -0.06}}, "ground_state": {"method": "r²SCAN", "program": "dft", "energy_above_hull_meV_per_atom": 0, "magnetic_order": "none"}, "notes_on_the_results": {"notes": ["The values leave out spin–orbit coupling, which takes the crystal's gap from 3.55 to 3.05 eV, and can move both band edges.", "The remaining notes are on the crystal's structure and ground state.", "Without spin–orbit coupling, a wide gap in r²SCAN of an oxide of Bi is typically within about 10% of the measured edge of absorption."]}, "run_times": {"this_property": ["The learned potential PET-OMat, first guess at the structure, which DFT may not use (12 atoms): 11 s on 4 vCPUs (Intel Xeon).", "The learned potential PET-OMat, screening and relaxations of candidate slabs, 3 runs (at most 128 atoms): from 66 s (1 face) to 17 min (13 faces) on 16 vCPUs, summing to 19 min.", "r²SCAN relaxation in a fixed cell (24 atoms, 16 k-points, cell with vacuum, 5 steps): 21 s on 4 vCPUs (Intel Xeon 6975P-C).", "r²SCAN relaxation in a fixed cell, 5 runs (cell with vacuum): from 19 s (36 atoms, 12 k-points, 6 steps) to 39 s (60 atoms, 9 k-points, 8 steps) on 16 vCPUs (AMD EPYC), summing to 2.4 min.", "r²SCAN single point, 8 runs: from 8 s (12 atoms, 63 k-points) to 32 s (36 atoms, 16 k-points, cell with vacuum) on 4 vCPUs, summing to 2.3 min.", "r²SCAN single point, 4 runs (cell with vacuum): from 16 s (60 atoms, 9 k-points) to 21 s (36 atoms, 9 k-points) on 16 vCPUs, summing to 75 s.", "r²SCAN single point with band energies, 3 runs (cell with vacuum): from 28 s (36 atoms, 16 k-points, bands at 38 k-points) to 44 s (60 atoms, 12 k-points, bands at 29 k-points) on 16 vCPUs (AMD EPYC), summing to 1.8 min.", "r²SCAN single point with band energies, 2 runs (12 atoms, bands at 1 k-point): 6 s (32 k-points) and 7 s (4×4×4 k-mesh) on 4 vCPUs (AMD EPYC).", "HSE06 single point with band energies (12 atoms, 32 k-points, bands at 3 k-points): 12 s on 16 vCPUs (AMD EPYC).", "HSE06 single point, 3 runs (cell with vacuum): from 21 s (24 atoms, 9 k-points) to 44 s (36 atoms, 6 k-points) on 16 vCPUs, summing to 97 s.", "Together these used 7.3 vCPU-hours.", "These runs were for 3 cuts of its faces together."]}}